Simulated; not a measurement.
{"material": "amorphous Hf₂Ta₂O₉ on 4H-SiC", "family": "amorphous insulators on GaN and silicon carbide", "design": {"channel": "4H-SiC", "host": "Hf", "guest": "Ta", "share": 0.5, "nitrogen": 0}, "what": "one periodic stack of amorphous Hf₂Ta₂O₉ and 4H-SiC(0001), with two interfaces", "formula": "Hf14Ta14C120H24O75Si120", "method": "Quenched from the melt with the learned potential PET-MAD, and partly relaxed in r²SCAN with the channel's inner planes held. The barriers use this stack's line-up, HSE06 edges for the channel, and dielectric-dependent PBE0 edges for the vibrating glass. The channel is two mirrored halves, whose backs are capped with hydrogen and face each other across a gap.", "check_against_measurements": {"summary": "Barriers for holes were compared with 18 photoemission values from three groups, mostly of simple oxides on GaN. A change of insulator within one group's values was 0.63 eV off, against 1.03 eV for predicting no change, but among the metal oxides alone it was hardly better than predicting no change. Barriers for electrons failed the same check (1.6 eV off, no better than no change), and oxynitrides, the interface's own dipole and the other properties are unchecked.", "properties": {"barrier for holes": {"bar": "missed, with an error in a change of 0.63 eV, where 0.5 was allowed and predicting no change gives 1.03", "least_change_taken_as_resolved": "0.65 eV"}}, "failed": {"barrier for electrons": "an error in a change of 1.63 eV, against a bar of 0.50 and 1.60 for predicting no change"}}, "caveats": ["The hybrid's gaps of these glasses can miss those of real films by about 2 eV either way. Silica's is 9.9 eV against a measured 8.9 (Afanas'ev and Stesmans, 2000), and MgO's barriers on GaN are 2.3 eV for holes and 0.1 for electrons, against a measured 1.2 and 2.8 (Supardan and colleagues, 2019)."], "caution": "Some of these results are doubtful; see the notes after them.", "against_photoemission": "This very pair wasn't compared. In the check's Al₂Hf₂O₇ on 4H-SiC, the insulator's conduction edge over the channel's valence edge is 0.24 eV below one group's measured value, and the barrier for holes is 1.01 eV above one group's measured value. In the check's HfO₂ on 4H-SiC, the insulator's conduction edge over the channel's valence edge is 0.23 eV above one group's measured value, and the barrier for holes is 0.57 eV above one group's measured value. This design may miss by another amount.", "quench_ps": 13.8, "barriers_ev": {"electrons": 0.648, "holes": 2.092}, "r2scan_gap_at_one_k_point_ev": 2.655, "largest_force_left_ev_angstrom": 0.054, "structure_from_learned_potential": {"lattice_angstrom": [[9.228, 5.328, 0.0], [-9.228, 5.328, 0.0], [0.0, 0.0, 44.185]], "sites_fractional": [["Si", 0.9979, 0.5013, 0.6214], ["Si", 0.1675, 0.8355, 0.6193], ["Si", 0.0045, 0.0046, 0.6202], ["Si", 0.1666, 0.3336, 0.6202], ["Si", 0.338, 0.6696, 0.6211], ["Si", 0.3327, 0.1708, 0.6212], ["Si", 0.5052, 0.5032, 0.6198], ["Si", 0.6677, 0.8331, 0.6199], ["Si", 0.5065, 0.0033, 0.6194], ["Si", 0.6685, 0.3369, 0.6203], ["Si", 0.8374, 0.6728, 0.6191], ["Si", 0.8342, 0.1712, 0.6212], ["C", 0.1675, 0.6668, 0.6072], ["C", 0.3365, 0.0038, 0.6072], ["C", 0.1679, 0.1691, 0.6053], ["C", 0.3354, 0.5007, 0.6069], ["C", 0.5028, 0.8348, 0.6051], ["C", 0.5011, 0.3343, 0.6066], ["C", 0.6698, 0.6693, 0.6051], ["C", 0.8351, 0.0038, 0.6076], ["C", 0.6706, 0.172, 0.6056], ["C", 0.8344, 0.5039, 0.6061], ["C", 0.0021, 0.8377, 0.6051], ["C", 0.0007, 0.336, 0.6067], ["Si", 0.1667, 0.6663, 0.5638], ["Si", 0.3338, 0.0009, 0.5637], ["Si", 0.1668, 0.1669, 0.5631], ["Si", 0.3336, 0.5, 0.5637], ["Si", 0.5004, 0.8333, 0.5631], ["Si", 0.4999, 0.3331, 0.5635], ["Si", 0.667, 0.667, 0.5629], ["Si", 0.8335, 0.0009, 0.5638], ["Si", 0.6676, 0.1676, 0.5632], ["Si", 0.8335, 0.5006, 0.5633], ["Si", 0.0002, 0.8341, 0.5628], ["Si", 0.9999, 0.3337, 0.5636], ["C", 0.1667, 0.5, 0.5491], ["C", 0.3333, 0.8333, 0.5491], ["C", 0.1667, 1.0, 0.5491], ["C", 0.3333, 0.3333, 0.5491], ["C", 0.5, 0.6667, 0.5491], ["C", 0.5, 0.1667, 0.5491], ["C", 0.6667, 0.5, 0.5491], ["C", 0.8333, 0.8333, 0.5491], ["C", 0.6667, 1.0, 0.5491], ["C", 0.8333, 0.3333, 0.5491], ["C", 0.0, 0.6667, 0.5491], ["C", 0.0, 0.1667, 0.5491], ["Si", 0.1667, 0.5, 0.5062], ["Si", 0.3333, 0.8333, 0.5062], ["Si", 0.1667, 1.0, 0.5062], ["Si", 0.3333, 0.3333, 0.5062], ["Si", 0.5, 0.6667, 0.5062], ["Si", 0.5, 0.1667, 0.5062], ["Si", 0.6667, 0.5, 0.5062], ["Si", 0.8333, 0.8333, 0.5062], ["Si", 0.6667, 1.0, 0.5062], ["Si", 0.8333, 0.3333, 0.5062], ["Si", 0.0, 0.6667, 0.5062], ["Si", 0.0, 0.1667, 0.5062], ["C", 0.1667, 0.6667, 0.492], ["C", 0.3333, 0.0, 0.492], ["C", 0.1667, 0.1667, 0.492], ["C", 0.3333, 0.5, 0.492], ["C", 0.5, 0.8333, 0.492], ["C", 0.5, 0.3333, 0.492], ["C", 0.6667, 0.6667, 0.492], ["C", 0.8333, 0.0, 0.492], ["C", 0.6667, 0.1667, 0.492], ["C", 0.8333, 0.5, 0.492], ["C", 0.0, 0.8333, 0.492], ["C", 0.0, 0.3333, 0.492], ["Si", 0.1667, 0.6667, 0.4492], ["Si", 0.3333, 0.0, 0.4492], ["Si", 0.1667, 0.1667, 0.4492], ["Si", 0.3333, 0.5, 0.4492], ["Si", 0.5, 0.8333, 0.4492], ["Si", 0.5, 0.3333, 0.4492], ["Si", 0.6667, 0.6667, 0.4492], ["Si", 0.8333, 0.0, 0.4492], ["Si", 0.6667, 0.1667, 0.4492], ["Si", 0.8333, 0.5, 0.4492], ["Si", 0.0, 0.8333, 0.4492], ["Si", 0.0, 0.3333, 0.4492], ["C", 1.0, 0.5, 0.4351], ["C", 0.1667, 0.8333, 0.4351], ["C", 0.0, 0.0, 0.4351], ["C", 0.1667, 0.3333, 0.4351], ["C", 0.3333, 0.6667, 0.4351], ["C", 0.3333, 0.1667, 0.4351], ["C", 0.5, 0.5, 0.4351], ["C", 0.6667, 0.8333, 0.4351], ["C", 0.5, 1.0, 0.4351], ["C", 0.6667, 0.3333, 0.4351], ["C", 0.8333, 0.6667, 0.4351], ["C", 0.8333, 0.1667, 0.4351], ["Si", 1.0, 0.5, 0.3923], ["Si", 0.1667, 0.8333, 0.3923], ["Si", 0.0, 0.0, 0.3923], ["Si", 0.1667, 0.3333, 0.3923], ["Si", 0.3333, 0.6667, 0.3923], ["Si", 0.3333, 0.1667, 0.3923], ["Si", 0.5, 0.5, 0.3923], ["Si", 0.6667, 0.8333, 0.3923], ["Si", 0.5, 1.0, 0.3923], ["Si", 0.6667, 0.3333, 0.3923], ["Si", 0.8333, 0.6667, 0.3923], ["Si", 0.8333, 0.1667, 0.3923], ["C", 0.1667, 0.6667, 0.378], ["C", 0.3333, 0.0, 0.378], ["C", 0.1667, 0.1667, 0.378], ["C", 0.3333, 0.5, 0.378], ["C", 0.5, 0.8333, 0.378], ["C", 0.5, 0.3333, 0.378], ["C", 0.6667, 0.6667, 0.378], ["C", 0.8333, 0.0, 0.378], ["C", 0.6667, 0.1667, 0.378], ["C", 0.8333, 0.5, 0.378], ["C", 0.0, 0.8333, 0.378], ["C", 0.0, 0.3333, 0.378], ["H", 0.1667, 0.6667, 0.3538], ["H", 0.3333, 0.0, 0.3538], ["H", 0.1667, 0.1667, 0.3538], ["H", 0.3333, 0.5, 0.3538], ["H", 0.5, 0.8333, 0.3538], ["H", 0.5, 0.3333, 0.3538], ["H", 0.6667, 0.6667, 0.3538], ["H", 0.8333, 0.0, 0.3538], ["H", 0.6667, 0.1667, 0.3538], ["H", 0.8333, 0.5, 0.3538], ["H", 0.0, 0.8333, 0.3538], ["H", 0.0, 0.3333, 0.3538], ["Si", 0.9954, 0.4985, 0.0002], ["Si", 0.1623, 0.8307, 0.9994], ["Si", 0.9973, 0.0014, 0.9996], ["Si", 0.1615, 0.3341, 0.0021], ["Si", 0.3297, 0.6668, 0.9992], ["Si", 0.332, 0.1631, 0.0019], ["Si", 0.4945, 0.4971, 0.9998], ["Si", 0.6679, 0.8366, 0.9988], ["Si", 0.4952, 0.9992, 0.0002], ["Si", 0.6608, 0.3316, 0.0004], ["Si", 0.8272, 0.667, 0.999], ["Si", 0.8313, 0.1695, 0.9993], ["C", 0.1628, 0.6648, 0.014], ["C", 0.3292, 0.9965, 0.0148], ["C", 0.1655, 0.1665, 0.0144], ["C", 0.3312, 0.5013, 0.0141], ["C", 0.4984, 0.8339, 0.0131], ["C", 0.4968, 0.3324, 0.015], ["C", 0.6616, 0.6656, 0.0137], ["C", 0.8323, 0.0034, 0.0141], ["C", 0.6624, 0.1658, 0.0138], ["C", 0.8281, 0.4998, 0.0134], ["C", 0.9958, 0.8321, 0.0133], ["C", 0.9956, 0.3335, 0.0151], ["Si", 0.166, 0.6662, 0.0567], ["Si", 0.3326, 0.9991, 0.0573], ["Si", 0.1662, 0.1662, 0.0571], ["Si", 0.3335, 0.5008, 0.0569], ["Si", 0.4999, 0.8335, 0.0564], ["Si", 0.4998, 0.3334, 0.0574], ["Si", 0.6658, 0.6665, 0.0566], ["Si", 0.8332, 0.0008, 0.0567], ["Si", 0.666, 0.1663, 0.0568], ["Si", 0.8324, 0.5003, 0.0567], ["Si", 0.999, 0.8328, 0.0564], ["Si", 0.9991, 0.3333, 0.0573], ["C", 0.1667, 0.5, 0.0711], ["C", 0.3333, 0.8333, 0.0711], ["C", 0.1667, 1.0, 0.0711], ["C", 0.3333, 0.3333, 0.0711], ["C", 0.5, 0.6667, 0.0711], ["C", 0.5, 0.1667, 0.0711], ["C", 0.6667, 0.5, 0.0711], ["C", 0.8333, 0.8333, 0.0711], ["C", 0.6667, 1.0, 0.0711], ["C", 0.8333, 0.3333, 0.0711], ["C", 0.0, 0.6667, 0.0711], ["C", 0.0, 0.1667, 0.0711], ["Si", 0.1667, 0.5, 0.114], ["Si", 0.3333, 0.8333, 0.114], ["Si", 0.1667, 1.0, 0.114], ["Si", 0.3333, 0.3333, 0.114], ["Si", 0.5, 0.6667, 0.114], ["Si", 0.5, 0.1667, 0.114], ["Si", 0.6667, 0.5, 0.114], ["Si", 0.8333, 0.8333, 0.114], ["Si", 0.6667, 1.0, 0.114], ["Si", 0.8333, 0.3333, 0.114], ["Si", 0.0, 0.6667, 0.114], ["Si", 0.0, 0.1667, 0.114], ["C", 0.1667, 0.6667, 0.1282], ["C", 0.3333, 0.0, 0.1282], ["C", 0.1667, 0.1667, 0.1282], ["C", 0.3333, 0.5, 0.1282], ["C", 0.5, 0.8333, 0.1282], ["C", 0.5, 0.3333, 0.1282], ["C", 0.6667, 0.6667, 0.1282], ["C", 0.8333, 0.0, 0.1282], ["C", 0.6667, 0.1667, 0.1282], ["C", 0.8333, 0.5, 0.1282], ["C", 0.0, 0.8333, 0.1282], ["C", 0.0, 0.3333, 0.1282], ["Si", 0.1667, 0.6667, 0.171], ["Si", 0.3333, 0.0, 0.171], ["Si", 0.1667, 0.1667, 0.171], ["Si", 0.3333, 0.5, 0.171], ["Si", 0.5, 0.8333, 0.171], ["Si", 0.5, 0.3333, 0.171], ["Si", 0.6667, 0.6667, 0.171], ["Si", 0.8333, 0.0, 0.171], ["Si", 0.6667, 0.1667, 0.171], ["Si", 0.8333, 0.5, 0.171], ["Si", 0.0, 0.8333, 0.171], ["Si", 0.0, 0.3333, 0.171], ["C", 1.0, 0.5, 0.1851], ["C", 0.1667, 0.8333, 0.1851], ["C", 0.0, 0.0, 0.1851], ["C", 0.1667, 0.3333, 0.1851], ["C", 0.3333, 0.6667, 0.1851], ["C", 0.3333, 0.1667, 0.1851], ["C", 0.5, 0.5, 0.1851], ["C", 0.6667, 0.8333, 0.1851], ["C", 0.5, 1.0, 0.1851], ["C", 0.6667, 0.3333, 0.1851], ["C", 0.8333, 0.6667, 0.1851], ["C", 0.8333, 0.1667, 0.1851], ["Si", 1.0, 0.5, 0.2279], ["Si", 0.1667, 0.8333, 0.2279], ["Si", 0.0, 0.0, 0.2279], ["Si", 0.1667, 0.3333, 0.2279], ["Si", 0.3333, 0.6667, 0.2279], ["Si", 0.3333, 0.1667, 0.2279], ["Si", 0.5, 0.5, 0.2279], ["Si", 0.6667, 0.8333, 0.2279], ["Si", 0.5, 1.0, 0.2279], ["Si", 0.6667, 0.3333, 0.2279], ["Si", 0.8333, 0.6667, 0.2279], ["Si", 0.8333, 0.1667, 0.2279], ["C", 0.1667, 0.6667, 0.2422], ["C", 0.3333, 0.0, 0.2422], ["C", 0.1667, 0.1667, 0.2422], ["C", 0.3333, 0.5, 0.2422], ["C", 0.5, 0.8333, 0.2422], ["C", 0.5, 0.3333, 0.2422], ["C", 0.6667, 0.6667, 0.2422], ["C", 0.8333, 0.0, 0.2422], ["C", 0.6667, 0.1667, 0.2422], ["C", 0.8333, 0.5, 0.2422], ["C", 0.0, 0.8333, 0.2422], ["C", 0.0, 0.3333, 0.2422], ["H", 0.1667, 0.6667, 0.2664], ["H", 0.3333, 0.0, 0.2664], ["H", 0.1667, 0.1667, 0.2664], ["H", 0.3333, 0.5, 0.2664], ["H", 0.5, 0.8333, 0.2664], ["H", 0.5, 0.3333, 0.2664], ["H", 0.6667, 0.6667, 0.2664], ["H", 0.8333, 0.0, 0.2664], ["H", 0.6667, 0.1667, 0.2664], ["H", 0.8333, 0.5, 0.2664], ["H", 0.0, 0.8333, 0.2664], ["H", 0.0, 0.3333, 0.2664], ["Ta", 0.2244, 0.7509, 0.7293], ["O", 0.5964, 0.8473, 0.8459], ["O", 0.6812, 0.3409, 0.6576], ["O", 0.1453, 0.8344, 0.6558], ["O", 0.6507, 0.6784, 0.9126], ["O", 0.3535, 0.992, 0.8199], ["O", 0.5354, 0.5168, 0.6565], ["Ta", 0.0159, 0.607, 0.8013], ["O", 0.4811, 0.0063, 0.9623], ["O", 0.8247, 0.5163, 0.7811], ["O", 0.2055, 0.6617, 0.822], ["O", 0.0699, 0.9823, 0.8497], ["O", 0.8508, 0.9713, 0.8139], ["O", 0.9113, 0.5531, 0.8398], ["Hf", 0.3953, 0.1889, 0.8139], ["O", 0.2033, 0.1385, 0.7987], ["Hf", 0.846, 0.9793, 0.734], ["O", 0.0384, 0.4443, 0.7871], ["O", 0.3737, 0.4103, 0.8264], ["O", 0.3427, 0.862, 0.6988], ["Hf", 0.2981, 0.8005, 0.9332], ["O", 0.8097, 0.6663, 0.9613], ["O", 0.5368, 0.208, 0.7708], ["Ta", 0.1917, 0.5031, 0.8855], ["O", 0.344, 0.1645, 0.9642], ["O", 0.3332, 0.0046, 0.9099], ["Ta", 0.7269, 0.533, 0.8326], ["O", 0.0016, 0.7837, 0.8061], ["O", 0.483, 0.8563, 0.9088], ["Ta", 0.657, 0.8318, 0.8034], ["O", 0.0456, 0.724, 0.7133], ["Ta", 0.8214, 0.3294, 0.6832], ["O", 0.0042, 0.8519, 0.9064], ["Ta", 0.4979, 0.1512, 0.9324], ["O", 0.6554, 0.9784, 0.7158], ["O", 0.6973, 0.8283, 0.7623], ["Ta", 0.8644, 0.3449, 0.933], ["O", 0.1871, 0.6674, 0.8995], ["Hf", 0.3988, 0.5164, 0.7396], ["O", 0.398, 0.9072, 0.7528], ["O", 0.1618, 0.7416, 0.7718], ["O", 0.7784, 0.9438, 0.8996], ["O", 0.8334, 0.1886, 0.6594], ["O", 0.6358, 0.5126, 0.8702], ["Hf", 0.2812, 0.2909, 0.9402], ["O", 0.5325, 0.6746, 0.708], ["O", 0.6896, 0.8472, 0.9628], ["O", 0.9951, 0.0017, 0.9629], ["O", 0.3275, 0.6759, 0.9623], ["O", 0.6632, 0.8177, 0.6571], ["Hf", 0.0266, 0.3295, 0.7472], ["O", 0.6036, 0.3477, 0.8218], ["O", 0.6944, 0.5238, 0.7112], ["Ta", 0.1898, 0.204, 0.6867], ["O", 0.1317, 0.4153, 0.8488], ["O", 0.8115, 0.4749, 0.9157], ["O", 0.1607, 0.3345, 0.9653], ["O", 0.6501, 0.326, 0.9624], ["Ta", 0.5897, 0.7996, 0.8868], ["Hf", 0.2505, 0.4907, 0.8089], ["Hf", 0.5095, 0.8483, 0.6825], ["O", 0.5324, 0.0052, 0.6554], ["O", 0.1516, 0.1389, 0.9101], ["O", 0.0149, 0.3695, 0.9079], ["O", 0.3468, 0.1911, 0.8604], ["O", 0.1569, 0.3164, 0.6572], ["O", 0.0278, 0.1796, 0.7156], ["Hf", 0.6614, 0.5137, 0.9312], ["O", 0.9854, 0.9731, 0.7625], ["Hf", 0.8453, 0.8669, 0.933], ["Hf", 0.6116, 0.0806, 0.7508], ["O", 0.4035, 0.6071, 0.8724], ["O", 0.6821, 0.2603, 0.7197], ["Ta", 0.0234, 0.9688, 0.8042], ["O", 0.3186, 0.1843, 0.6579], ["O", 0.8427, 0.8296, 0.7036], ["O", 0.2488, 0.5909, 0.7306], ["O", 0.4833, 0.4726, 0.9624], ["Hf", 0.6627, 0.4071, 0.7513], ["Hf", 0.4177, 0.4012, 0.8692], ["O", 0.1724, 0.8291, 0.9629], ["O", 0.3563, 0.6808, 0.6572], ["Ta", 0.6702, 0.6454, 0.6854], ["O", 0.6887, 0.6706, 0.8157], ["O", 0.3271, 0.3549, 0.7105], ["O", 0.9591, 0.4103, 0.7158], ["O", 0.0191, 0.0089, 0.6575], ["O", 0.5278, 0.4718, 0.7623], ["O", 0.5877, 0.9698, 0.7929], ["O", 0.9798, 0.4849, 0.9634], ["O", 0.6676, 0.189, 0.9149], ["O", 0.4789, 0.3165, 0.9157], ["Ta", 0.1583, 0.0027, 0.8865], ["Ta", 0.0268, 0.8507, 0.6855], ["O", 0.9702, 0.4838, 0.6583], ["O", 0.8438, 0.6915, 0.657], ["O", 0.4271, 0.6763, 0.7928], ["O", 0.8357, 0.1543, 0.7576], ["O", 0.2884, 0.4083, 0.9045], ["Hf", 0.3617, 0.8405, 0.7972], ["O", 0.1552, 0.0202, 0.7054], ["O", 0.2274, 0.3899, 0.7678], ["O", 0.8331, 0.1934, 0.9627]]}, "structure_after_r2scan": {"lattice_angstrom": [[9.228, 5.328, 0.0], [-9.228, 5.328, 0.0], [0.0, 0.0, 44.185]], "sites_fractional": [["Si", 0.9976, 0.4989, 0.6212], ["Si", 0.1671, 0.8332, 0.6193], ["Si", 0.0043, 0.0023, 0.6203], ["Si", 0.1665, 0.3314, 0.6202], ["Si", 0.3376, 0.6672, 0.6211], ["Si", 0.333, 0.1686, 0.6209], ["Si", 0.5051, 0.5011, 0.6197], ["Si", 0.6675, 0.8305, 0.6199], ["Si", 0.5056, 0.0003, 0.6197], ["Si", 0.6677, 0.3341, 0.6201], ["Si", 0.8371, 0.6705, 0.6189], ["Si", 0.8336, 0.1688, 0.621], ["C", 0.1672, 0.6649, 0.6073], ["C", 0.3361, 0.0015, 0.6072], ["C", 0.1676, 0.1672, 0.6054], ["C", 0.3351, 0.4987, 0.607], ["C", 0.5025, 0.8327, 0.6052], ["C", 0.501, 0.3326, 0.6064], ["C", 0.6697, 0.6674, 0.6051], ["C", 0.8349, 0.0016, 0.6077], ["C", 0.6694, 0.1691, 0.6058], ["C", 0.834, 0.5018, 0.6061], ["C", 0.002, 0.8357, 0.6051], ["C", 0.0007, 0.334, 0.6067], ["Si", 0.1665, 0.6658, 0.5638], ["Si", 0.3339, 0.0005, 0.5637], ["Si", 0.1668, 0.1666, 0.5631], ["Si", 0.3336, 0.4996, 0.5637], ["Si", 0.5004, 0.8329, 0.5631], ["Si", 0.5, 0.3328, 0.5634], ["Si", 0.667, 0.6668, 0.5628], ["Si", 0.8335, 0.0006, 0.5638], ["Si", 0.6674, 0.1671, 0.5632], ["Si", 0.8334, 0.5003, 0.5633], ["Si", 0.0001, 0.8339, 0.5629], ["Si", 0.9999, 0.3334, 0.5636], ["C", 0.1667, 0.5, 0.5491], ["C", 0.3333, 0.8333, 0.5491], ["C", 0.1667, 1.0, 0.5491], ["C", 0.3333, 0.3333, 0.5491], ["C", 0.5, 0.6667, 0.5491], ["C", 0.5, 0.1667, 0.5491], ["C", 0.6667, 0.5, 0.5491], ["C", 0.8333, 0.8333, 0.5491], ["C", 0.6667, 1.0, 0.5491], ["C", 0.8333, 0.3333, 0.5491], ["C", 0.0, 0.6667, 0.5491], ["C", 0.0, 0.1667, 0.5491], ["Si", 0.1667, 0.5, 0.5062], ["Si", 0.3333, 0.8333, 0.5062], ["Si", 0.1667, 1.0, 0.5062], ["Si", 0.3333, 0.3333, 0.5062], ["Si", 0.5, 0.6667, 0.5062], ["Si", 0.5, 0.1667, 0.5062], ["Si", 0.6667, 0.5, 0.5062], ["Si", 0.8333, 0.8333, 0.5062], ["Si", 0.6667, 1.0, 0.5062], ["Si", 0.8333, 0.3333, 0.5062], ["Si", 0.0, 0.6667, 0.5062], ["Si", 0.0, 0.1667, 0.5062], ["C", 0.1667, 0.6667, 0.492], ["C", 0.3333, 0.0, 0.492], ["C", 0.1667, 0.1667, 0.492], ["C", 0.3333, 0.5, 0.492], ["C", 0.5, 0.8333, 0.492], ["C", 0.5, 0.3333, 0.492], ["C", 0.6667, 0.6667, 0.492], ["C", 0.8333, 0.0, 0.492], ["C", 0.6667, 0.1667, 0.492], ["C", 0.8333, 0.5, 0.492], ["C", 0.0, 0.8333, 0.492], ["C", 0.0, 0.3333, 0.492], ["Si", 0.1667, 0.6667, 0.4492], ["Si", 0.3333, 0.0, 0.4492], ["Si", 0.1667, 0.1667, 0.4492], ["Si", 0.3333, 0.5, 0.4492], ["Si", 0.5, 0.8333, 0.4492], ["Si", 0.5, 0.3333, 0.4492], ["Si", 0.6667, 0.6667, 0.4492], ["Si", 0.8333, 0.0, 0.4492], ["Si", 0.6667, 0.1667, 0.4492], ["Si", 0.8333, 0.5, 0.4492], ["Si", 0.0, 0.8333, 0.4492], ["Si", 0.0, 0.3333, 0.4492], ["C", 1.0, 0.5, 0.4351], ["C", 0.1667, 0.8333, 0.4351], ["C", 0.0, 0.0, 0.4351], ["C", 0.1667, 0.3333, 0.4351], ["C", 0.3333, 0.6667, 0.4351], ["C", 0.3333, 0.1667, 0.4351], ["C", 0.5, 0.5, 0.4351], ["C", 0.6667, 0.8333, 0.4351], ["C", 0.5, 1.0, 0.4351], ["C", 0.6667, 0.3333, 0.4351], ["C", 0.8333, 0.6667, 0.4351], ["C", 0.8333, 0.1667, 0.4351], ["Si", 1.0, 0.5, 0.3923], ["Si", 0.1667, 0.8333, 0.3923], ["Si", 0.0, 0.0, 0.3923], ["Si", 0.1667, 0.3333, 0.3923], ["Si", 0.3333, 0.6667, 0.3923], ["Si", 0.3333, 0.1667, 0.3923], ["Si", 0.5, 0.5, 0.3923], ["Si", 0.6667, 0.8333, 0.3923], ["Si", 0.5, 1.0, 0.3923], ["Si", 0.6667, 0.3333, 0.3923], ["Si", 0.8333, 0.6667, 0.3923], ["Si", 0.8333, 0.1667, 0.3923], ["C", 0.1667, 0.6667, 0.378], ["C", 0.3333, 0.0, 0.378], ["C", 0.1667, 0.1667, 0.378], ["C", 0.3333, 0.5, 0.378], ["C", 0.5, 0.8333, 0.378], ["C", 0.5, 0.3333, 0.378], ["C", 0.6667, 0.6667, 0.378], ["C", 0.8333, 0.0, 0.378], ["C", 0.6667, 0.1667, 0.378], ["C", 0.8333, 0.5, 0.378], ["C", 0.0, 0.8333, 0.378], ["C", 0.0, 0.3333, 0.378], ["H", 0.1667, 0.6667, 0.3538], ["H", 0.3333, 0.0, 0.3538], ["H", 0.1667, 0.1667, 0.3538], ["H", 0.3333, 0.5, 0.3538], ["H", 0.5, 0.8333, 0.3538], ["H", 0.5, 0.3333, 0.3538], ["H", 0.6667, 0.6667, 0.3538], ["H", 0.8333, 0.0, 0.3538], ["H", 0.6667, 0.1667, 0.3538], ["H", 0.8333, 0.5, 0.3538], ["H", 0.0, 0.8333, 0.3538], ["H", 0.0, 0.3333, 0.3538], ["Si", 0.9971, 0.4977, 0.0002], ["Si", 0.1642, 0.83, 0.9993], ["Si", 0.9986, 0.0009, 0.9996], ["Si", 0.1627, 0.3333, 0.0019], ["Si", 0.3313, 0.6657, 0.9994], ["Si", 0.3333, 0.1625, 0.0019], ["Si", 0.4956, 0.4961, 0.9999], ["Si", 0.669, 0.8353, 0.9988], ["Si", 0.4964, 0.9981, 0.0004], ["Si", 0.662, 0.3307, 0.0006], ["Si", 0.8289, 0.6663, 0.9992], ["Si", 0.8324, 0.1686, 0.9994], ["C", 0.164, 0.6641, 0.014], ["C", 0.3304, 0.996, 0.0148], ["C", 0.1666, 0.1658, 0.0142], ["C", 0.3321, 0.5003, 0.0141], ["C", 0.4998, 0.833, 0.0131], ["C", 0.498, 0.3317, 0.015], ["C", 0.6628, 0.6647, 0.0136], ["C", 0.8332, 0.0025, 0.014], ["C", 0.6637, 0.165, 0.0138], ["C", 0.8299, 0.4994, 0.0133], ["C", 0.9975, 0.8318, 0.0131], ["C", 0.997, 0.3328, 0.015], ["Si", 0.1661, 0.666, 0.0567], ["Si", 0.3326, 0.9989, 0.0572], ["Si", 0.1664, 0.1661, 0.0571], ["Si", 0.3335, 0.5006, 0.0569], ["Si", 0.5002, 0.8333, 0.0564], ["Si", 0.4999, 0.3333, 0.0573], ["Si", 0.6658, 0.6662, 0.0565], ["Si", 0.8333, 0.0007, 0.0566], ["Si", 0.6661, 0.166, 0.0568], ["Si", 0.8326, 0.5001, 0.0566], ["Si", 0.9993, 0.8327, 0.0564], ["Si", 0.9993, 0.3331, 0.0572], ["C", 0.1667, 0.5, 0.0711], ["C", 0.3333, 0.8333, 0.0711], ["C", 0.1667, 1.0, 0.0711], ["C", 0.3333, 0.3333, 0.0711], ["C", 0.5, 0.6667, 0.0711], ["C", 0.5, 0.1667, 0.0711], ["C", 0.6667, 0.5, 0.0711], ["C", 0.8333, 0.8333, 0.0711], ["C", 0.6667, 1.0, 0.0711], ["C", 0.8333, 0.3333, 0.0711], ["C", 0.0, 0.6667, 0.0711], ["C", 0.0, 0.1667, 0.0711], ["Si", 0.1667, 0.5, 0.114], ["Si", 0.3333, 0.8333, 0.114], ["Si", 0.1667, 1.0, 0.114], ["Si", 0.3333, 0.3333, 0.114], ["Si", 0.5, 0.6667, 0.114], ["Si", 0.5, 0.1667, 0.114], ["Si", 0.6667, 0.5, 0.114], ["Si", 0.8333, 0.8333, 0.114], ["Si", 0.6667, 1.0, 0.114], ["Si", 0.8333, 0.3333, 0.114], ["Si", 0.0, 0.6667, 0.114], ["Si", 0.0, 0.1667, 0.114], ["C", 0.1667, 0.6667, 0.1282], ["C", 0.3333, 0.0, 0.1282], ["C", 0.1667, 0.1667, 0.1282], ["C", 0.3333, 0.5, 0.1282], ["C", 0.5, 0.8333, 0.1282], ["C", 0.5, 0.3333, 0.1282], ["C", 0.6667, 0.6667, 0.1282], ["C", 0.8333, 0.0, 0.1282], ["C", 0.6667, 0.1667, 0.1282], ["C", 0.8333, 0.5, 0.1282], ["C", 0.0, 0.8333, 0.1282], ["C", 0.0, 0.3333, 0.1282], ["Si", 0.1667, 0.6667, 0.171], ["Si", 0.3333, 0.0, 0.171], ["Si", 0.1667, 0.1667, 0.171], ["Si", 0.3333, 0.5, 0.171], ["Si", 0.5, 0.8333, 0.171], ["Si", 0.5, 0.3333, 0.171], ["Si", 0.6667, 0.6667, 0.171], ["Si", 0.8333, 0.0, 0.171], ["Si", 0.6667, 0.1667, 0.171], ["Si", 0.8333, 0.5, 0.171], ["Si", 0.0, 0.8333, 0.171], ["Si", 0.0, 0.3333, 0.171], ["C", 1.0, 0.5, 0.1851], ["C", 0.1667, 0.8333, 0.1851], ["C", 0.0, 0.0, 0.1851], ["C", 0.1667, 0.3333, 0.1851], ["C", 0.3333, 0.6667, 0.1851], ["C", 0.3333, 0.1667, 0.1851], ["C", 0.5, 0.5, 0.1851], ["C", 0.6667, 0.8333, 0.1851], ["C", 0.5, 1.0, 0.1851], ["C", 0.6667, 0.3333, 0.1851], ["C", 0.8333, 0.6667, 0.1851], ["C", 0.8333, 0.1667, 0.1851], ["Si", 1.0, 0.5, 0.2279], ["Si", 0.1667, 0.8333, 0.2279], ["Si", 0.0, 0.0, 0.2279], ["Si", 0.1667, 0.3333, 0.2279], ["Si", 0.3333, 0.6667, 0.2279], ["Si", 0.3333, 0.1667, 0.2279], ["Si", 0.5, 0.5, 0.2279], ["Si", 0.6667, 0.8333, 0.2279], ["Si", 0.5, 1.0, 0.2279], ["Si", 0.6667, 0.3333, 0.2279], ["Si", 0.8333, 0.6667, 0.2279], ["Si", 0.8333, 0.1667, 0.2279], ["C", 0.1667, 0.6667, 0.2422], ["C", 0.3333, 0.0, 0.2422], ["C", 0.1667, 0.1667, 0.2422], ["C", 0.3333, 0.5, 0.2422], ["C", 0.5, 0.8333, 0.2422], ["C", 0.5, 0.3333, 0.2422], ["C", 0.6667, 0.6667, 0.2422], ["C", 0.8333, 0.0, 0.2422], ["C", 0.6667, 0.1667, 0.2422], ["C", 0.8333, 0.5, 0.2422], ["C", 0.0, 0.8333, 0.2422], ["C", 0.0, 0.3333, 0.2422], ["H", 0.1667, 0.6667, 0.2664], ["H", 0.3333, 0.0, 0.2664], ["H", 0.1667, 0.1667, 0.2664], ["H", 0.3333, 0.5, 0.2664], ["H", 0.5, 0.8333, 0.2664], ["H", 0.5, 0.3333, 0.2664], ["H", 0.6667, 0.6667, 0.2664], ["H", 0.8333, 0.0, 0.2664], ["H", 0.6667, 0.1667, 0.2664], ["H", 0.8333, 0.5, 0.2664], ["H", 0.0, 0.8333, 0.2664], ["H", 0.0, 0.3333, 0.2664], ["Ta", 0.223, 0.74, 0.73], ["O", 0.6024, 0.8415, 0.846], ["O", 0.6787, 0.3354, 0.6575], ["O", 0.1471, 0.8304, 0.6559], ["O", 0.654, 0.6729, 0.912], ["O", 0.3568, 0.9808, 0.8199], ["O", 0.5364, 0.5125, 0.6564], ["Ta", 0.0188, 0.5947, 0.8023], ["O", 0.4845, 0.0035, 0.9623], ["O", 0.8264, 0.5066, 0.7815], ["O", 0.2086, 0.6507, 0.8226], ["O", 0.0765, 0.9774, 0.8498], ["O", 0.8558, 0.9613, 0.8138], ["O", 0.9124, 0.5396, 0.8401], ["Hf", 0.3998, 0.1781, 0.814], ["O", 0.2085, 0.1272, 0.7982], ["Hf", 0.8508, 0.9736, 0.7344], ["O", 0.0401, 0.434, 0.7873], ["O", 0.3783, 0.4, 0.8262], ["O", 0.3411, 0.8495, 0.6995], ["Hf", 0.3015, 0.797, 0.9336], ["O", 0.8128, 0.6648, 0.9613], ["O", 0.5412, 0.2003, 0.7708], ["Ta", 0.1972, 0.4996, 0.8852], ["O", 0.3457, 0.1625, 0.9641], ["O", 0.3382, 0.0015, 0.9099], ["Ta", 0.7296, 0.5225, 0.8319], ["O", 0.0004, 0.7708, 0.8069], ["O", 0.4858, 0.8511, 0.9087], ["Ta", 0.6618, 0.8225, 0.8036], ["O", 0.0478, 0.7213, 0.7138], ["Ta", 0.82, 0.3258, 0.6826], ["O", 0.0094, 0.8507, 0.9072], ["Ta", 0.5021, 0.1494, 0.9327], ["O", 0.6561, 0.9672, 0.7164], ["O", 0.7026, 0.8209, 0.7624], ["Ta", 0.87, 0.3433, 0.933], ["O", 0.1921, 0.6628, 0.8997], ["Hf", 0.401, 0.5079, 0.7402], ["O", 0.398, 0.8967, 0.7532], ["O", 0.163, 0.7317, 0.7726], ["O", 0.7817, 0.9396, 0.8999], ["O", 0.8322, 0.1848, 0.6594], ["O", 0.6379, 0.5031, 0.8695], ["Hf", 0.2838, 0.2897, 0.9405], ["O", 0.5327, 0.6659, 0.7083], ["O", 0.6913, 0.8441, 0.9627], ["O", 0.9981, 0.0021, 0.9628], ["O", 0.3306, 0.6733, 0.9624], ["O", 0.6635, 0.8131, 0.6572], ["Hf", 0.0297, 0.3262, 0.7464], ["O", 0.6079, 0.3363, 0.8219], ["O", 0.6985, 0.5169, 0.7104], ["Ta", 0.1918, 0.2, 0.6863], ["O", 0.1357, 0.4042, 0.8489], ["O", 0.8157, 0.4729, 0.9159], ["O", 0.1624, 0.3322, 0.9651], ["O", 0.6514, 0.3243, 0.9625], ["Ta", 0.5941, 0.7953, 0.887], ["Hf", 0.2542, 0.4785, 0.8091], ["Hf", 0.5098, 0.842, 0.6824], ["O", 0.5299, 0.9982, 0.6557], ["O", 0.1591, 0.1388, 0.9093], ["O", 0.0186, 0.3651, 0.9077], ["O", 0.3543, 0.1841, 0.8602], ["O", 0.1567, 0.3128, 0.6573], ["O", 0.0306, 0.1749, 0.7155], ["Hf", 0.6648, 0.5101, 0.9317], ["O", 0.9883, 0.9606, 0.7625], ["Hf", 0.8486, 0.8642, 0.9337], ["Hf", 0.6134, 0.0708, 0.7511], ["O", 0.406, 0.6027, 0.8717], ["O", 0.6792, 0.2485, 0.7193], ["Ta", 0.0282, 0.9579, 0.8043], ["O", 0.3205, 0.1811, 0.6577], ["O", 0.8439, 0.8237, 0.7036], ["O", 0.2418, 0.5754, 0.7311], ["O", 0.4849, 0.471, 0.9624], ["Hf", 0.6672, 0.3982, 0.7507], ["Hf", 0.4209, 0.3927, 0.8694], ["O", 0.1756, 0.8273, 0.9627], ["O", 0.3567, 0.6763, 0.6572], ["Ta", 0.6711, 0.6395, 0.6854], ["O", 0.6874, 0.6585, 0.815], ["O", 0.3293, 0.3492, 0.7103], ["O", 0.9538, 0.4053, 0.7165], ["O", 0.0202, 0.0055, 0.6577], ["O", 0.5305, 0.4602, 0.7616], ["O", 0.5899, 0.9587, 0.7927], ["O", 0.9839, 0.484, 0.9632], ["O", 0.6714, 0.1874, 0.915], ["O", 0.483, 0.3146, 0.9157], ["Ta", 0.164, 0.9986, 0.8869], ["Ta", 0.0289, 0.8468, 0.6855], ["O", 0.9694, 0.4796, 0.6582], ["O", 0.8449, 0.6888, 0.6569], ["O", 0.43, 0.6641, 0.7927], ["O", 0.8394, 0.1487, 0.7573], ["O", 0.2948, 0.4072, 0.9047], ["Hf", 0.3651, 0.829, 0.7974], ["O", 0.1583, 0.0163, 0.7052], ["O", 0.2296, 0.3797, 0.7679], ["O", 0.8351, 0.1912, 0.9626]]}, "definitions": "The barrier for holes is the channel's valence edge less the insulator's, and that for electrons is the insulator's conduction edge less the channel's. By our own rule, the glass's valence edge passes over one filled level for every 20 anions, which in oxides usually puts it 0.2 to 0.7 eV under the highest, and with nitrogen can put it further. Its conduction edge passes over up to as many empty levels that are spread over fewer than ten atoms.", "notes_on_the_results": {"known_limit": "Against 12 measured cases on GaN and SiC, ten of this method's conduction edges were within about 0.8 eV, as often high as low. MgO's was about 3 eV too low, and that of an oxide of Al and Ti 1.5 eV too high. So a change in the barrier for electrons between insulators was no better than predicting none. "}, "run_times": ["r²SCAN and HSE06 on the channel's crystal (8 atoms): 8 s on 16 vCPUs (Intel Xeon).", "melt, quench and vibrations of the glass with PET-MAD, 6 runs (104 atoms): 1,534 to 1,599 s each on 4 vCPUs (AMD EPYC).", "r²SCAN relaxation of the glass in the DFT code, 6 runs (104 atoms): 231 to 659 s each on 16 vCPUs (AMD EPYC, Intel Xeon).", "levels of the glass in the DFT code, once with HSE06 and twice with dielectric-dependent PBE0, 6 runs (104 atoms): 315 to 992 s each on 16 vCPUs (AMD EPYC, Intel Xeon).", "melt and quench of the insulator on the channel with PET-MAD, 10 runs (271 atoms): 1,010 to 1,576 s each on 16 vCPUs (AMD EPYC).", "r²SCAN relaxation of the stack in the DFT code, 10 runs (367 atoms): 183 to 629 s each on 16 vCPUs (AMD EPYC, Intel Xeon)."]}